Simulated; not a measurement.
{"formula": "ErFe4B", "space_group": "P6/mmm", "property": "plasma frequency and Fermi velocity", "method": {"name": "r²SCAN", "program": "Our DFT code and BoltzTraP2 26.3.1", "known_error": "In our tests on 28 metals, its plasma frequencies missed the measured ones by 13% in the median and were mostly too high, most of all in the magnets Fe and FeSn, at 1.7 and 2.6 times the measured."}, "notes": ["BoltzTraP2 interpolated the bands from 700 irreducible k-points. The sums over the Fermi surface are at 300 K, without spin–orbit coupling. The plasma frequency is Drude's, unscreened. All electrons are taken to have one mean free path λ, which isn't calculated. Correlations that make electrons heavier are left out.", "These are the figures of the magnetic order that is given, and can change much with that order.", "The remaining notes are on the crystal's structure and ground state.", "Er is calculated as trivalent, with its 4f electrons held in the core, so their moment and levels are left out. Its PAW file is pslibrary's, regenerated with an added f projector that was set by agreement with VASP.", "r²SCAN puts the magnetic metals Cr, Fe and Co too low in energy beside many of their compounds, so one that has been made can seem unstable, most of all where that element is among its competing phases.", "r²SCAN can give a metal moments that are too large, or that the real one lacks, and can choose the wrong order."], "values": {"plasma_frequency_eV": 3.4, "rms_fermi_velocity_1e5_m_per_s": 3.94, "resistivity_times_mean_free_path_1e-16_ohm_m2": 19.3, "lowest_plasma_frequency_eV": 2.72, "highest_plasma_frequency_eV": 4.44, "resistivity_times_mean_free_path_along_best_axis_1e-16_ohm_m2": 14.1, "resistivity_times_mean_free_path_along_worst_axis_1e-16_ohm_m2": 23.6, "spin_polarisation_of_current_percent": 56}, "structure": {"cell": {"a": 5.037, "c": 7.04}, "sites": [["Er", "1a", 0, 0, 0], ["Er", "1b", 0, 0, 0.5], ["Fe", "2c", "1/3", "2/3", 0], ["Fe", "6i", 0.5, 0, 0.285], ["B", "2d", "1/3", "2/3", 0.5]], "relaxed_in": "r²SCAN", "starting_structure": "a measured one from the Crystallography Open Database"}, "ground_state": {"method": "r²SCAN", "program": "our DFT code", "energy_above_hull_meV_per_atom": 19, "magnetic_order_without_4f_moments": "ferromagnetic"}, "notes_on_the_results": {"notes": ["The plasma frequency is 2.72 eV in the ab plane and 4.44 along c, with a root mean square of 3.40.", "The resistivity times λ is 23.6 × 10⁻¹⁶ Ω m² in the ab plane and 14.1 along c, with a harmonic mean of 19.3.", "The mean plasma frequency is 3.00 eV for the majority spin and 1.59 eV for the minority spin, which add in squares. In these sums the two spins have 0.17 and 0.19 states per eV and atom, with root-mean-square velocities of 5.05 and 2.55 × 10⁵ m/s. With one relaxation time, the current's spin polarisation is 56%, in favour of the majority spin."]}, "run_times": {"this_property": ["Our DFT code, r²SCAN single point with band energies, 8 runs (12 atoms, 700 k-points, spin-polarised): from 16 s (bands at 48 k-points) to 33 s (bands at 350 k-points) on 16 vCPUs (AMD EPYC), summing to 3.3 min.", "BoltzTraP2, band interpolation and Boltzmann transport, 4 runs (12 atoms): from 7 s (13 bands, 48 irreducible k-points) to 19 s (13 bands, 700 irreducible k-points) on 4 vCPUs (Intel Xeon), summing to 43 s.", "Together these used 56 vCPU-minutes."]}}